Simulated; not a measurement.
{"formula": "C5H5CuN6O", "space_group": "P2_1/c", "property": "band gap under pressure", "method": {"name": "r²SCAN+rVV10, from cells of slightly less and more volume with the shape and atoms relaxed, at 0 K", "program": "dft", "known_error": "In our tests of r²SCAN on nine mostly stiff crystals without moments, the gap's dE/d ln V was on average 1.0 eV from the measured one and its dE/dP 7 meV per GPa, though a soft crystal's error per GPa can be many times that."}, "notes": ["Its molecules, chains or layers are only weakly bound to one another, so the modulus, and any slope per GPa, is rough.", "The remaining notes are on the crystal's structure and ground state.", "r²SCAN makes azides too stable beside N₂. So an azide can seem stable though the real one would release energy by giving off N₂.", "r²SCAN+rVV10 puts Cu's and Ag's filled d levels too high, so such a compound's gap is typically 0.6 to 1.1 eV too narrow, and can close."], "caution": "Some of these results are doubtful; see the notes after them.", "values": {"gap_slope_with_pressure_meV_per_GPa": -30.3, "gap_slope_with_log_volume_eV": 0.53, "least_direct_gap_slope_with_log_volume_eV": null, "hydrostatic_bulk_modulus_GPa": 17.6}, "structure": {"cell": {"a": 5.403, "b": 5.385, "c": 24.987, "beta": 98.64}, "sites": [["Cu", "4e", 0.0694, 0.1943, 0.2106], ["C", "4e", 0.0097, 0.7316, 0.6419], ["C", "4e", 0.0965, 0.1063, 0.3982], ["C", "4e", 0.3187, 0.5343, 0.3799], ["C", "4e", 0.3301, 0.5671, 0.5472], ["C", "4e", 0.4245, 0.1313, 0.9194], ["O", "4e", 0.2273, 0.1337, 0.0545], ["N", "4e", 0.0986, 0.0145, 0.849], ["N", "4e", 0.1887, 0.5773, 0.7666], ["N", "4e", 0.2353, 0.7355, 0.5109], ["N", "4e", 0.3137, 0.155, 0.4294], ["N", "4e", 0.3769, 0.1289, 0.7067], ["N", "4e", 0.4079, 0.609, 0.7795], ["H", "4e", -0.0004, 0.5644, 0.9054], ["H", "4e", 0.0663, 0.7021, 0.4872], ["H", "4e", 0.1846, 0.7235, 0.1672], ["H", "4e", 0.3281, 0.6048, 0.0063], ["H", "4e", 0.4118, 0.7077, 0.374]], "relaxed_in": "r²SCAN+rVV10", "starting_structure": "a measured one from the Crystallography Open Database"}, "ground_state": {"method": "r²SCAN+rVV10", "program": "dft", "energy_above_hull_meV_per_atom": 271, "band_gap_eV": 0.41, "magnetic_order": "none"}, "notes_on_the_results": {"notes": ["With 2% less and more volume (steps of 0.02 in ln V), and the shape and atoms relaxed, the pressure changes by +0.38 and −0.32 GPa, which is a bulk modulus of 17.6 GPa. Each 1% of volume changes a by 0.03%, b by 0.32% and c by 0.72%, and the angles too.", "The r²SCAN+rVV10 gap changes by −11 meV when squeezed and by +10 meV when stretched, so dE/d ln V is 0.53 eV and dE/dP is −30.3 meV per GPa.", "The least direct gap changes by +1 meV when squeezed and by −9 meV when stretched. Those make no single slope. The squeezed side alone gives a dE/d ln V of −0.03 eV and the stretched side −0.45, and neither counts as a result.", "A slope of under 1 eV in the volume is within the method's error, so even its sign is unsure.", "The remaining notes are on the crystal's structure and ground state.", "Its volume ends 8% smaller than in the measured structure from which it began. The calculation leaves out thermal and zero-point expansion."]}, "run_times": {"this_property": ["r²SCAN+rVV10 relaxation in a fixed cell, 9 runs (72 atoms, 60 k-points): from 17 s (1 step) to 1.8 min (7 steps) on 16 vCPUs, summing to 10 min.", "r²SCAN+rVV10 single point with band energies, 3 runs (72 atoms, 30 k-points, bands at 32 k-points): 16 to 21 s each on 16 vCPUs (AMD EPYC), summing to 54 s.", "Together these used 3.0 vCPU-hours."]}}